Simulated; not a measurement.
{"formula": "LaPdAuSi2", "space_group": "I-4m2", "property": "Mössbauer parameters", "of": {"nucleus": "197Au"}, "method": {"name": "r²SCAN", "program": "dft", "known_error": "Those of linear gold(I) were 11 to 38% too small, and those of square-planar gold(III) up to 1.9 mm/s off, most of all where the measured one is near zero."}, "notes": ["Spin–orbit coupling is left out, which can move the gradients at and beside Au. In our tests it moved some heavy elements' by next to nothing, and Bi's in Bi₂Se₃ by over half.", "The line was fitted to shifts from −1.47 to +2.45 mm/s, so one outside that range may be further off."], "values": {"sites": {"Au": {"isomer_shift_mm_per_s": null, "quadrupole_splitting_mm_per_s": -0.43, "Vzz_1e21_V_per_m2": -4.07, "asymmetry": 0, "Vzz_axis": "along c"}}}, "structure": {"cell": {"a": 4.322, "c": 10.116}, "sites": [["La", "2a", 0, 0, 0], ["Pd", "2c", 0, 0.5, 0.25], ["Au", "2d", 0, 0.5, 0.75], ["Si", "4e", 0, 0, 0.3821]], "relaxed_in": "r²SCAN", "starting_structure": "a calculated one from the Open Quantum Materials Database"}, "ground_state": {"method": "r²SCAN", "program": "dft", "energy_above_hull_meV_per_atom": 0, "magnetic_order": "none"}, "notes_on_the_results": {"notes": ["The parameters are for atoms at rest. Velocities are for the γ ray of 77.3 keV. The splitting has the sign of eQVzz, for the ground level's tabulated quadrupole moment Q of +547 mb (Stone, IAEA, INDC(NDS)-0833, 2021).", "At Au the isomer shift comes out as +2.78 mm/s.", "By Löwdin's projections in the DFT code, Au's d orbitals hold 9.54 electrons, and dxy + dx²−y² − (dxz + dyz)/2 − dz² is +0.02, with z along the axis of Vzz. These counts move charge from anions to cations, so they compare only between sites with like neighbours, and to about 0.03 electron. A positive imbalance makes Vzz more positive, but uneven p orbitals, which aren't counted, often outweigh it.", "The isomer shift is against a source in Pt, from the density at the nucleus by a straight line that is fitted to the measured shifts of 12 sites. It misses those by nearly a fifth of their range, so the shift isn't given as a value."]}, "run_times": {"this_property": ["r²SCAN single point with electric field gradients (5 atoms, 4,096 k-points): 52 s on 4 vCPUs (Intel Xeon).", "r²SCAN single point with electric field gradients on a coarser k-mesh as a check (5 atoms, 2,025 k-points): 20 s on 4 vCPUs (Intel Xeon).", "r²SCAN single point (5 atoms, 972 k-points): 13 s on 4 vCPUs (AMD EPYC).", "Together these used 5.7 vCPU-minutes."]}}